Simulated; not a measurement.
{"formula": "RbAg7Br12", "space_group": "Im-3", "property": "plasma frequency and Fermi velocity", "method": {"name": "r²SCAN+rVV10", "program": "The DFT code and BoltzTraP2 26.3.1", "known_error": "In our tests on 28 metals, its plasma frequencies missed the measured ones by 13% in the median and were mostly too high, most of all in the magnets Fe and FeSn, at 1.7 and 2.6 times the measured."}, "notes": ["BoltzTraP2 interpolated the bands from 35 irreducible k-points. The sums over the Fermi surface are at 300 K, without spin–orbit coupling. The plasma frequency is Drude's, unscreened. All electrons are taken to have one mean free path λ, which isn't calculated. Correlations that make electrons heavier are left out.", "These are the figures of the magnetic order that is given, and can change much with that order.", "The remaining notes are on the crystal's structure and ground state.", "Without a U, r²SCAN+rVV10 can turn an insulating oxide or halide with moments into a metal.", "r²SCAN+rVV10 can give a metal moments that are too large, or that the real one lacks, and can choose the wrong order."], "caution": "The crystal's structure or ground state is in some doubt; see the notes after the results.", "structure": {"cell": {"a": 10.233}, "sites": [["Rb", "2a", 0, 0, 0], ["Ag", "6b", 0, 0.5, 0.5], ["Ag", "8c", 0.25, 0.25, 0.25], ["Br", "24g", 0, 0.1804, 0.3124]], "relaxed_in": "r²SCAN+rVV10", "starting_structure": "a calculated one from the Alexandria database"}, "values": {"plasma_frequency_eV": 1.88, "rms_fermi_velocity_1e5_m_per_s": 2.08, "resistivity_times_mean_free_path_1e-16_ohm_m2": 31.4, "spin_polarisation_of_current_percent": -23}, "ground_state": {"method": "r²SCAN+rVV10", "program": "dft", "energy_above_hull_meV_per_atom": 13, "magnetic_order": "ferromagnetic", "kind_of_order_is_decided_in_this_method": false}, "notes_on_the_results": {"notes": ["The mean plasma frequency is 1.17 eV for the majority spin and 1.48 eV for the minority spin, which add in squares. In these sums the two spins have 0.45 and 0.39 states per eV and atom, with root-mean-square velocities of 1.75 and 2.40 × 10⁵ m/s. With one relaxation time, the current's spin polarisation is 23%, in favour of the minority spin.", "The remaining notes are on the crystal's structure and ground state.", "The magnetic order is undecided, since the lowest states are too close to rank with confidence."]}, "run_times": {"this_property": ["r²SCAN+rVV10 single point with band energies, 3 runs (20 atoms, 6×6×6 k-mesh, spin-polarised): from 21 s (bands at 18 k-points) to 2.9 min (bands at 320 k-points) on 16 vCPUs, summing to 4.5 min.", "BoltzTraP2, band interpolation and Boltzmann transport, 2 runs (20 atoms, 12 bands): 3 s (35 irreducible k-points) and 4 s (18 irreducible k-points) on 4 vCPUs (Intel Xeon).", "Together these used 73 vCPU-minutes."]}}